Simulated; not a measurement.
{"material": "amorphous SiO₂/largely crystalline HfO₂ with an oxide layer of 75% C and 25% Dy", "family": "dipole layers between amorphous silica and largely crystalline hafnia", "design": {"dopant": "Dy", "codopant": "C", "share": 75}, "added_cations_1e14_per_cm2": {"C": 5.44, "Dy": 1.81}, "method": "Learned potentials made this structure. NEP89 quenched the two films, and PET-MAD relaxed them, and then, with every mass set to 25 u, melted the middle of the stack at 5000 K, held it at 3200 K for 4.5 ps, cooled it to 1400 K in 9 ps and then to 100 K, and relaxed it. r²SCAN in our DFT code at 500 eV (PAW, Γ point, dipole correction) then relaxed it for up to 12 steps, towards 0.12 eV/Å. Atoms tagged 0 stayed where the potentials put them, and those tagged 2 moved as one body. The undoped stacks' and crystalline oxides' values were calculated beforehand in our DFT code, with the same PAW files. A threshold shift is the vacuum step of a blank, which is the same stack with a layer of HfO₂, less this stack's. The learned potential is poor for open 4f shells, so it melted Y in place of Dy, and only the DFT relaxation tells the two apart. There Dy is trivalent, with its 4f electrons held in the core, so their levels are left out of the gap. In trials with C alone, no chain of bonds joined the silica to the hafnia in 12 of 16 cells. The shift of such a cell is that of two separate faces with the oxide between them, and not of a bonded gate stack. About half of the carbon was free CO₂.", "check_against_measurements": "This method missed its check: for six elements, differences between mean shifts were 0.32 V off, where 0.25 was allowed and predicting no change gives 0.44. That supports a large change's direction, and not its size. The other quantities are unchecked. No measured shift was compared for C. Measured with Dy alone, in other stacks: about −0.25 V from a 1 nm cap, of which an unknown share reached the interface (Van Elshocht et al., Journal of Vacuum Science and Technology B 27, 209, 2009).", "limits": "There is no silicon channel, gate metal or fixed charge, and the layer was put at the interface by hand. The potentials have no explicit long-range electrostatics. PET-MAD's energies favour large dipoles more than r²SCAN's do, so it probably exaggerates differences between layers. The slab's free faces can set its gap. The melt's height is fixed by an assumed volume for each oxide, which the added thickness mostly repeats.", "note": "This is one small glass. Its step scatters from glass to glass by 0.6 to 1.2 V, depending on the layer, so only the mean of many is a prediction. A state's shares are as our DFT code divides it among the atoms, and another division would give other shares.", "caution": "Some of these results are doubtful; see the notes after them.", "zero_of_the_shifts": "The blank only adds HfO₂ to HfO₂, which should shift nothing, yet its vacuum step lies 0.26 ± 0.05 V from that of the stack with no layer, for an unknown cause. So the zero of these shifts is unsure by about that much, and those from the blank were mostly more negative than the measured ones.", "r2SCAN": {"vacuum_step_hafnia_less_silica_eV": -2.087, "slab_gap_eV": 3.767, "highest_filled_state_shares": {"O": 0.95, "Si": 0.03, "Hf": 0.01, "Dy": 0.01, "C": 0.0}, "lowest_empty_state_shares": {"O": 0.42, "Si": 0.0, "Hf": 0.58, "Dy": 0.0, "C": 0.0}, "threshold_shift_V": 0.392, "largest_force_left_eV_per_angstrom": 0.238, "dopants": {"C": {"effective_coordination_number": 2.15, "oxygen_bond_angstrom": 1.18, "share_of_its_oxygens_on_Si": 0.0, "share_of_its_oxygens_on_Hf": 0.31}, "Dy": {"effective_coordination_number": 6.57, "oxygen_bond_angstrom": 2.321, "share_of_its_oxygens_on_Si": 0.2, "share_of_its_oxygens_on_Hf": 0.73}}, "Si_O_Si_bridges": 47, "oxygens_on_one_Si": 2, "O_O_bonds": 0}, "structure_from_the_learned_potentials": {"cell_angstrom": [10.5, 10.5, 30.0], "elements": "O O O O O Si Si O O O O O O O Si O O Si O O O Si Si Si Si O O Si O O O Si O Si O O O O O O O Si O O O Si O Si O O Si Si O O Si O Si O O Si Si O O O Si O Si O O Si O Si O O O O Hf Hf O Hf Hf O O O O O O O O Hf O O Hf Hf O Hf O Hf Hf O O O Hf O Hf Hf O Hf O Hf O O O O Hf O Hf Hf O Hf O Hf O Hf O O O O O O O O O O O O O O O Hf Hf Hf O O Dy O O C C O O C O O C O O O O O C Dy O O C O O", "tags": "00010000110000011110000101110100111110010010011010111110110100111001111021121221221111122221212221111121122211212212122211121112221211222121211211111111111111111111111", "positions_angstrom": [[8.595, 2.858, 5.179], [7.49, 2.323, 7.489], [4.572, 2.184, 7.774], [4.893, 6.397, 11.704], [8.938, 7.068, 8.43], [7.246, 3.088, 6.08], [4.482, 1.883, 6.184], [7.182, 4.684, 6.363], [7.855, 3.25, 11.787], [4.909, 0.136, 9.327], [0.291, 10.341, 7.844], [3.583, 8.041, 5.727], [9.866, 8.601, 6.137], [5.073, 6.066, 6.291], [10.054, 2.414, 5.781], [10.206, 4.72, 11.553], [2.147, 6.021, 11.921], [4.925, 1.746, 9.275], [3.773, 2.346, 10.23], [5.875, 2.416, 5.5], [7.478, 7.368, 6.329], [3.532, 6.531, 6.331], [8.811, 2.454, 8.411], [5.528, 7.829, 11.131], [6.568, 6.095, 6.866], [8.943, 3.695, 9.404], [2.57, 10.084, 10.481], [3.826, 2.47, 11.852], [2.935, 6.519, 7.852], [3.48, 5.033, 9.873], [10.207, 0.818, 5.443], [3.209, 9.513, 6.315], [3.701, 4.028, 12.284], [10.081, 8.961, 11.712], [0.762, 9.908, 12.315], [2.638, 1.491, 12.366], [9.0, 1.142, 9.318], [2.65, 5.409, 5.517], [6.499, 6.269, 8.487], [6.341, 2.243, 9.912], [4.184, 0.282, 5.939], [2.167, 3.931, 6.058], [1.015, 5.803, 9.577], [8.343, 9.506, 7.956], [10.048, 2.59, 7.391], [7.69, 6.729, 9.473], [5.355, 2.076, 12.332], [9.527, 10.202, 8.853], [8.018, 5.67, 10.625], [0.786, 3.398, 5.355], [3.594, 5.418, 11.452], [2.333, 10.36, 12.103], [9.858, 9.359, 10.159], [4.353, 8.248, 10.093], [0.69, 5.994, 11.179], [2.064, 4.099, 7.693], [3.695, 9.567, 9.438], [3.312, 9.624, 13.111], [1.741, 9.798, 5.719], [8.776, 4.278, 10.898], [8.673, 8.107, 7.161], [3.147, 9.31, 7.917], [10.481, 7.375, 11.626], [5.95, 8.826, 12.342], [7.247, 9.809, 12.773], [3.262, 2.797, 5.654], [2.335, 5.307, 8.764], [6.948, 7.883, 10.314], [7.397, 0.594, 11.755], [6.764, 2.042, 11.485], [8.714, 9.079, 12.587], [0.245, 10.005, 6.253], [3.911, 2.699, 24.754], [5.59, 2.718, 21.129], [7.973, 5.706, 20.66], [1.469, 2.698, 24.815], [6.305, 4.749, 20.244], [2.619, 4.448, 24.389], [9.119, 7.947, 22.8], [0.857, 7.838, 20.543], [0.03, 6.197, 23.29], [9.16, 9.703, 24.751], [5.416, 6.426, 21.117], [2.491, 9.324, 20.669], [2.587, 6.645, 20.728], [5.84, 8.618, 16.511], [5.458, 9.488, 21.24], [9.159, 2.702, 24.753], [6.718, 2.7, 24.808], [2.618, 0.948, 24.388], [6.399, 0.95, 22.99], [0.048, 6.109, 21.284], [7.865, 4.449, 24.382], [2.511, 4.591, 20.754], [1.469, 9.696, 24.813], [0.032, 2.699, 23.284], [9.121, 0.956, 22.797], [1.605, 0.837, 20.662], [7.256, 1.375, 20.858], [3.813, 8.02, 18.612], [6.274, 5.507, 18.43], [4.023, 5.782, 16.434], [2.618, 7.946, 24.39], [8.505, 10.057, 17.44], [4.363, 2.256, 19.465], [5.28, 6.2, 23.28], [6.394, 4.45, 22.991], [7.865, 7.949, 24.382], [7.505, 6.2, 13.523], [5.4, 7.16, 17.732], [3.871, 0.95, 22.803], [0.927, 8.432, 18.562], [6.718, 6.2, 24.806], [3.912, 9.702, 24.76], [9.705, 9.739, 18.966], [3.87, 7.954, 22.803], [4.118, 8.116, 20.684], [7.868, 0.95, 24.38], [1.147, 0.949, 22.999], [0.034, 9.697, 23.284], [9.481, 1.536, 15.108], [9.673, 4.347, 20.557], [4.153, 4.336, 19.638], [5.281, 2.699, 23.281], [0.968, 4.447, 19.612], [8.435, 6.493, 16.779], [0.034, 2.588, 21.223], [1.145, 4.45, 23.003], [1.471, 6.197, 24.821], [3.914, 6.2, 24.757], [9.398, 7.919, 19.76], [6.719, 9.7, 24.808], [6.08, 4.632, 14.465], [8.135, 10.24, 20.172], [9.116, 4.456, 22.798], [3.867, 4.454, 22.8], [9.16, 6.199, 24.762], [0.15, 9.761, 21.162], [1.147, 7.944, 23.002], [2.505, 9.604, 18.106], [5.28, 9.701, 23.285], [6.635, 10.027, 17.852], [1.103, 7.598, 15.092], [6.396, 7.951, 22.991], [7.577, 7.907, 20.89], [4.171, 1.854, 15.346], [7.863, 2.658, 16.334], [8.663, 2.084, 15.711], [3.131, 5.035, 16.334], [6.776, 10.26, 14.218], [9.183, 4.837, 18.211], [6.79, 5.41, 13.976], [10.37, 5.738, 14.465], [0.76, 0.544, 18.878], [4.719, 1.799, 16.456], [3.07, 9.74, 16.344], [6.092, 1.061, 19.238], [3.268, 0.652, 19.165], [5.558, 0.799, 16.658], [2.745, 2.512, 20.799], [0.479, 6.678, 14.761], [4.638, 10.058, 14.743], [6.417, 8.309, 19.002], [7.953, 3.128, 20.227], [8.785, 5.671, 17.506], [2.228, 4.336, 16.236], [4.504, 2.636, 17.421]]}, "structure_after_r2SCAN": {"cell_angstrom": [10.5, 10.5, 30.0], "elements": "O O O O O Si Si O O O O O O O Si O O Si O O O Si Si Si Si O O Si O O O Si O Si O O O O O O O Si O O O Si O Si O O Si Si O O Si O Si O O Si Si O O O Si O Si O O Si O Si O O O O Hf Hf O Hf Hf O O O O O O O O Hf O O Hf Hf O Hf O Hf Hf O O O Hf O Hf Hf O Hf O Hf O O O O Hf O Hf Hf O Hf O Hf O Hf O O O O O O O O O O O O O O O Hf Hf Hf O O Dy O O C C O O C O O C O O O O O C Dy O O C O O", "tags": "00010000110000011110000101110100111110010010011010111110110100111001111021121221221111122221212221111121122211212212122211121112221211222121211211111111111111111111111", "positions_angstrom": [[8.595, 2.858, 5.179], [7.49, 2.323, 7.489], [4.572, 2.184, 7.774], [4.886, 6.397, 11.721], [8.938, 7.068, 8.43], [7.246, 3.088, 6.08], [4.482, 1.883, 6.184], [7.182, 4.684, 6.363], [7.904, 3.218, 11.774], [4.941, 0.12, 9.319], [0.291, 10.341, 7.844], [3.583, 8.041, 5.727], [9.866, 8.601, 6.137], [5.073, 6.066, 6.291], [10.054, 2.414, 5.781], [10.214, 4.722, 11.551], [2.153, 5.957, 11.924], [4.962, 1.731, 9.262], [3.837, 2.342, 10.241], [5.875, 2.416, 5.5], [7.478, 7.368, 6.329], [3.532, 6.531, 6.331], [8.811, 2.454, 8.411], [5.517, 7.824, 11.128], [6.568, 6.095, 6.866], [8.942, 3.708, 9.39], [2.528, 10.152, 10.362], [3.888, 2.434, 11.86], [2.935, 6.519, 7.852], [3.484, 5.02, 9.876], [10.207, 0.818, 5.443], [3.209, 9.513, 6.315], [3.742, 3.998, 12.296], [10.135, 8.946, 11.684], [0.786, 9.928, 12.266], [2.72, 1.426, 12.364], [9.006, 1.144, 9.326], [2.65, 5.409, 5.517], [6.499, 6.269, 8.487], [6.394, 2.182, 9.912], [4.184, 0.282, 5.939], [2.167, 3.931, 6.058], [1.015, 5.798, 9.569], [8.343, 9.506, 7.956], [10.048, 2.59, 7.391], [7.691, 6.726, 9.469], [5.42, 2.078, 12.332], [9.527, 10.202, 8.853], [8.018, 5.668, 10.631], [0.786, 3.398, 5.355], [3.606, 5.383, 11.453], [2.352, 10.338, 11.992], [9.852, 9.339, 10.147], [4.339, 8.276, 10.122], [0.71, 5.98, 11.165], [2.064, 4.099, 7.693], [3.7, 9.581, 9.412], [3.345, 9.413, 12.802], [1.741, 9.798, 5.719], [8.789, 4.275, 10.884], [8.673, 8.107, 7.161], [3.147, 9.31, 7.917], [10.541, 7.37, 11.61], [6.007, 8.764, 12.395], [7.352, 9.747, 12.818], [3.262, 2.797, 5.654], [2.335, 5.307, 8.764], [6.935, 7.874, 10.319], [7.429, 0.56, 11.838], [6.817, 2.007, 11.485], [8.782, 9.015, 12.576], [0.245, 10.005, 6.253], [4.196, 1.876, 24.296], [5.887, 1.879, 20.692], [8.244, 4.923, 20.21], [1.754, 1.875, 24.356], [6.593, 3.955, 19.766], [2.903, 3.624, 23.931], [9.404, 7.124, 22.342], [1.12, 7.019, 20.1], [0.315, 5.374, 22.832], [9.444, 8.879, 24.292], [5.71, 5.633, 20.657], [2.767, 8.495, 20.22], [2.862, 5.826, 20.259], [6.035, 7.899, 15.938], [5.755, 8.634, 20.767], [9.444, 1.878, 24.294], [7.002, 1.876, 24.349], [2.902, 0.124, 23.93], [6.683, 0.127, 22.531], [0.336, 5.282, 20.829], [8.149, 3.626, 23.923], [2.784, 3.766, 20.309], [1.754, 8.872, 24.355], [0.317, 1.876, 22.826], [9.406, 0.132, 22.338], [1.888, 0.01, 20.215], [7.556, 0.577, 20.383], [4.15, 7.272, 18.148], [6.544, 4.777, 17.993], [4.003, 4.989, 16.366], [2.903, 7.123, 23.932], [8.787, 9.338, 17.008], [4.644, 1.424, 19.055], [5.565, 5.376, 22.822], [6.679, 3.627, 22.532], [8.15, 7.125, 23.924], [7.818, 6.391, 13.582], [5.694, 6.393, 17.177], [4.156, 0.127, 22.344], [1.201, 7.61, 18.134], [7.003, 5.377, 24.348], [4.196, 8.879, 24.302], [9.957, 8.925, 18.533], [4.154, 7.13, 22.345], [4.376, 7.283, 20.217], [8.152, 0.127, 23.922], [1.431, 0.125, 22.54], [0.318, 8.874, 22.825], [9.638, 1.075, 14.591], [9.943, 3.541, 20.098], [4.447, 3.51, 19.242], [5.565, 1.876, 22.823], [1.247, 3.62, 19.155], [8.741, 6.045, 16.594], [0.296, 1.774, 20.768], [1.429, 3.627, 22.545], [1.756, 5.374, 24.362], [4.199, 5.376, 24.298], [9.66, 7.097, 19.308], [7.004, 8.877, 24.35], [6.373, 5.249, 15.001], [8.458, 9.43, 19.812], [9.4, 3.632, 22.339], [4.152, 3.63, 22.342], [9.444, 5.375, 24.303], [0.437, 8.937, 20.716], [1.431, 7.12, 22.543], [2.758, 8.792, 17.67], [5.565, 8.877, 22.826], [6.875, 9.302, 17.207], [1.315, 6.163, 15.014], [6.681, 7.127, 22.533], [7.794, 7.135, 20.393], [4.286, 1.196, 14.979], [8.038, 1.895, 16.068], [8.826, 1.465, 15.32], [3.161, 4.198, 16.189], [6.925, 10.058, 14.314], [9.488, 4.199, 17.774], [7.095, 5.833, 14.282], [10.231, 4.538, 14.521], [1.029, -0.286, 18.445], [4.748, 1.104, 16.124], [3.132, 8.861, 15.859], [6.42, 0.264, 18.756], [3.532, -0.16, 18.751], [5.338, -0.027, 16.451], [3.019, 1.698, 20.377], [0.526, 5.353, 14.75], [4.705, 9.425, 14.415], [6.771, 7.598, 18.378], [8.223, 2.348, 19.735], [9.083, 5.135, 17.217], [2.301, 3.464, 16.001], [4.641, 2.006, 17.044]]}, "notes_on_the_results": {"known_limit": "Where our DFT code holds a lanthanide's 4f shell in the core, it uses pslibrary's PAW files with an added f projector. That projector was set by agreement with VASP, so a repeat in VASP isn't wholly independent. "}, "run_times": ["melt and quench of 2 cells with the learned potential PET-MAD, 64 runs (167 atoms): 2,157 to 5,094 s each on 4 vCPUs (AMD EPYC, Intel Xeon).", "r²SCAN relaxation in our DFT code, 122 runs (167 atoms): 182 to 1,385 s each on 16 vCPUs (AMD EPYC, Intel Xeon).", "HSE06 single point in our DFT code, 4 runs (167 atoms): 470 to 719 s each on 16 vCPUs (AMD EPYC).", "r²SCAN relaxation in our DFT code (167 atoms): 643 s on 16 vCPUs (AMD EPYC)."]}